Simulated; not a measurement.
{"formula": "HoNiP", "space_group": "P6_3/mmc", "property": "band gap", "method": {"name": "HSE06, without phonons or spin–orbit coupling", "program": "our DFT code", "known_error": "In our tests HSE06 closed several narrow gaps, of up to 0.3 eV, and an optical one of 0.75 eV. A zero can also be false where the real crystal has a lower symmetry."}, "notes": ["The remaining notes are on the crystal's structure and ground state.", "Ho is calculated as trivalent, with its 4f electrons held in the core, so their moment and levels are left out. Its PAW file is pslibrary's, regenerated with an added f projector that was set by agreement with VASP."], "values": {"band_gap_eV": 0.0}, "structure": {"cell": {"a": 3.863, "c": 15.318}, "sites": [["Ho", "2a", 0, 0, 0], ["Ho", "2b", 0, 0, 0.25], ["Ni", "4f", "1/3", "2/3", 0.1288], ["P", "4f", "1/3", "2/3", 0.6227]], "relaxed_in": "r²SCAN", "starting_structure": "a calculated one from the Open Quantum Materials Database"}, "ground_state": {"method": "r²SCAN", "program": "our DFT code", "energy_above_hull_meV_per_atom": 0, "band_gap_eV": 0.0, "magnetic_order_without_4f_moments": "none"}, "run_times": {"this_property": ["Our DFT code, HSE06 single point with band energies (12 atoms, 98 k-points, bands at 3 k-points): 1.9 min on 16 vCPUs (AMD EPYC)."]}}